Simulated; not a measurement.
{"formula": "KBaSbS4", "space_group": "P2_1/m", "property": "relaxed structure and formation energy", "method": {"name": "r²SCAN+rVV10", "program": "dft"}, "notes": ["A learned potential took the relaxation's first steps, and DFT finished it. No distortion of lower symmetry was looked for, except any that an order of spins or orbitals brings, so the crystal may be unstable against one.", "The values with spin–orbit coupling rest on a further run, with no atom moved. All the others leave it out.", "The hull is built from a list of measured and predicted phases of these elements, in the same method. Most of those were relaxed by a learned potential and then loosely by DFT, which in a few left the potential's cell as it was.", "A label such as S1 counts that element's sites, in the structure's order.", "The formation energy is relative to bcc K, bcc Ba, rhombohedral Sb and orthorhombic S₈.", "Our list of phases has no other structure of this formula, so none was compared.", "The gap in r²SCAN+rVV10 is typically 20 to 30% too narrow, by our tests."], "values": {"formation_energy_eV_per_atom": -1.23, "energy_above_hull_meV_per_atom": 19, "cohesive_energy_eV_per_atom": 3.84, "band_gap_eV": 2.24, "gap_is_direct": true, "least_direct_gap_eV": 2.24, "density_g_per_cm3": 3.38, "volume_Å3_per_atom": 29.93, "magnetic_order": "none", "formation_energy_with_spin_orbit_eV_per_atom": -1.228, "band_gap_with_spin_orbit_eV": 2.24, "least_direct_gap_with_spin_orbit_eV": 2.24, "dimensions_of_bonding": 3, "is_polar": false, "nearest_neighbours_Å": {"Sb–S": 2.32, "Ba–S": 3.16, "K–S": 3.22}, "neighbours": {"K": "8 S at 3.22 to 3.61 Å", "Ba": "8 S at 3.16 to 3.64 Å [1 more S at 4.25 Å]", "Sb": "4 S (1 at 2.32, 2 at 2.33 and 1 at 2.36 Å) [SbS₄ tetrahedron, angles 103 to 113°]", "S1": "1 Sb at 2.36 Å, 3 Ba (1 at 3.24 and 2 at 3.64 Å) and 1 K at 3.41 Å", "S2": "1 Sb at 2.32 Å, 1 Ba at 3.16 Å and 3 K (1 at 3.22 and 2 at 3.61 Å)", "S3": "1 Sb at 2.33 Å, 2 Ba at 3.20 and 3.30 Å and 2 K at 3.31 and 3.39 Å"}, "shortest_distances_of_other_pairs_Å": {"Ba–Sb": 3.8, "K–Sb": 3.95}, "lowest_mixture_of_other_formulas": [{"formula": "Ba3Sb2S7", "space_group": "C2/c", "share_of_atoms": 0.381, "formation_energy_eV_per_atom": -1.464, "structure_is_from": "the Materials Project"}, {"formula": "K3SbS4", "space_group": "Cmc2_1", "share_of_atoms": 0.381, "formation_energy_eV_per_atom": -1.079, "structure_is_from": "the Materials Project"}, {"formula": "BaS3", "space_group": "P-42_1m", "share_of_atoms": 0.127, "formation_energy_eV_per_atom": -1.321, "structure_is_from": "the Materials Project"}, {"formula": "BaSb2S4", "space_group": "P2_1/c", "share_of_atoms": 0.111, "formation_energy_eV_per_atom": -1.015, "structure_is_from": "the Materials Project"}], "energy_above_that_mixture_meV_per_atom": 19}, "structure": {"cell": {"a": 7.203, "b": 6.957, "c": 8.762, "beta": 107.33}, "sites": [["K", "2e", 0.2245, 0.25, 0.4327], ["Ba", "2e", 0.2685, 0.25, 0.9442], ["Sb", "2e", 0.7105, 0.25, 0.7922], ["S", "2e", 0.8856, 0.25, 0.0661], ["S", "2e", 0.9117, 0.25, 0.6291], ["S", "4f", 0.5008, 0.012, 0.2555]], "relaxed_in": "r²SCAN+rVV10", "before_relaxation": {"source": "a calculated one from the Alexandria database", "space_group": "P2_1/m", "cell": {"a": 7.387, "b": 7.078, "c": 9.108, "beta": 105.64}, "sites": [["K", "2e", 0.2456, 0.25, 0.4433], ["Ba", "2e", 0.2661, 0.25, 0.9437], ["Sb", "2e", 0.7192, 0.25, 0.802], ["S", "2e", 0.8873, 0.25, 0.0629], ["S", "2e", 0.9193, 0.25, 0.6414], ["S", "4f", 0.4887, 0.0098, 0.2427]]}}, "notes_on_the_results": {"notes": ["Through its 8 S, Ba shares edges with 4 Ba and 4 Sb, and corners with 2 Ba. Through its 4 S, Sb shares edges with 4 Ba. That count leaves out K.", "No moments survive from a start with parallel spins.", "The band gap is direct, at Γ. The valence bands are as high at the zone-boundary point k = (0, 0, 0.5), to within 0.01 eV. Here k is in the reciprocal axes of the conventional cell."], "on_the_method": {"known_error": "On compounds with a large volume per atom in our tests, it missed measured formation enthalpies by 0.06 eV per atom and volumes by 1.7% on average. Its competing phases and elements may have used any of our builds. Put on one zero, their energies agreed within 0.13 meV per atom in nine of ten, but about one magnetic run in fifty ended in another state."}}, "run_times": {"relaxation_and_ground_state": ["The learned potential PET-MAD, first guess at the structure, which DFT may not use (14 atoms): 12 s on 4 vCPUs (AMD EPYC).", "r²SCAN+rVV10 single point, 2 runs (14 atoms): 12 s (18 k-points) and 22 s (24 k-points, spin-polarised) on 4 vCPUs (Intel Xeon).", "r²SCAN+rVV10 single point (14 atoms, 96 k-points): 8 s on 16 vCPUs (Intel Xeon).", "r²SCAN+rVV10 relaxation (14 atoms, 24 k-points, 6 steps): 16 s on 16 vCPUs (Intel Xeon).", "r²SCAN+rVV10 single point with band energies (14 atoms, 24 k-points, bands at 76 k-points): 6 s on 16 vCPUs (AMD EPYC).", "r²SCAN+rVV10 single point with band energies (14 atoms, 24 k-points, bands at 10 k-points): 15 s on 4 vCPUs (Intel Xeon).", "r²SCAN+rVV10+SOC single point with band energies (14 atoms, 18 k-points, bands at 11 k-points): 14 s on 16 vCPUs (Intel Xeon).", "Together these used 16 vCPU-minutes."]}}